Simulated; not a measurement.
{"formula": "RaMnS2", "space_group": "Cmcm", "property": "refractive index and optical absorption", "method": {"name": "r²SCAN+rVV10 by independent particles, moved to HSE06's gap, without excitons, local fields, phonons or spin–orbit coupling", "program": "dft", "known_error": "We have no test on magnets, and in our tests on 54 other crystals with direct gaps over 1.2 eV, it missed the refractive index measured below the gap by 3% on average."}, "notes": ["In a magnet one shift for all transitions is crude, and those within an ion's own shell, which colour many such crystals, are missing.", "The onsets share the error of HSE06's gap. In our tests on eight chalcogenides of divalent manganese, HSE06 missed the measured gap by 0.3 eV on average, and was about 1 eV too narrow in the one oxide.", "The remaining notes are on the crystal's structure and ground state.", "Nearly all the compounds of Ra from which the hull is built are copies of like elements' compounds, so a missing competing phase is likelier than usual.", "Without a U, the gap in r²SCAN+rVV10 of a compound with moments on an open d shell can be several times too narrow.", "r²SCAN+rVV10 can choose the wrong magnetic order, or give one to a crystal that really has none."], "values": {"refractive_index_at_long_wavelengths": 2.28, "electronic_permittivity": 5.21, "refractive_index_at_589_nm": 2.4, "refractive_index_at_589_nm_by_polarisation": {"along a": 2.4, "along b": 2.42, "along c": 2.39}, "birefringence_at_long_wavelengths": 0.031, "birefringence_at_589_nm": 0.03, "abbe_number": 14, "onset_of_direct_absorption_at_1_per_μm_eV": 3.33, "onset_above_band_gap_eV": 0.36, "onset_of_direct_absorption_at_10_per_μm_eV": 3.78, "direct_absorption_at_589_nm_per_μm": 0, "efficiency_of_an_ideal_solar_cell_0.5_μm_thick_by_direct_absorption_percent": 2.3}, "structure": {"cell": {"a": 4.162, "b": 14.299, "c": 7.044}, "sites": [["Ra", "4c", 0, 0.3728, 0.25], ["Mn", "4c", 0, 0.1086, 0.25], ["S", "4a", 0, 0, 0], ["S", "4c", 0, 0.6942, 0.25]], "relaxed_in": "r²SCAN+rVV10", "starting_structure": "a guess, made by putting other elements into another crystal's structure, with its cell estimated from like compounds, by learned potentials and a fit to DFT's volumes"}, "ground_state": {"method": "r²SCAN+rVV10", "program": "dft", "energy_above_hull_meV_per_atom": 0, "magnetic_order": "antiferromagnetic"}, "notes_on_the_results": {"notes": ["Every transition is moved up by 0.86 eV, which makes the least direct gap 2.97 eV, as in HSE06. That is also its band gap.", "The transition across r²SCAN+rVV10's least direct gap is forbidden or nearly so: its Kane energy 2|p|²/m is under 0.01 eV. The first transition at that point whose mean Kane energy is 1 eV or more lies 1.12 eV higher.", "Direct absorption that is under 1 per μm, but can still matter in a thick piece, begins at the least direct gap of 2.97 eV.", "Some polarisation reaches 1 per μm at 3.26 eV, and at 3.40 eV all of them do, a spread of 0.15 eV. By axis, it is first reached at 3.32 eV along a, 3.40 eV along b and 3.26 eV along c.", "Up to 10 eV, the mean ε₂, smoothed by 0.1 eV, has peaks of 6.8 at 4.5 eV, 4.8 at 5.7 eV and 6.6 at 7.5 eV.", "Sunlight (AM1.5G) offers 2.0 mA/cm² above the band gap of 2.97 eV, of which a film 500 nm thick on a mirror, with no reflection at its front, absorbs 0.9. With only the radiative loss of a perfect absorber with that gap, a film's efficiency would be 2.3%.", "The remaining notes are on the crystal's structure and ground state.", "The crystal's relaxation began in space group Pnma with 16 atoms in the primitive cell, and ended within 0.03 Å of the higher symmetry of space group Cmcm."]}, "run_times": {"this_property": ["HSE06 single point (32 atoms, 4 k-points, spin-polarised): 41 s on 32 vCPUs (Intel Xeon).", "r²SCAN+rVV10 single point with independent-particle optics, 2 runs (32 atoms, 48 k-points, spin-polarised): 6.2 min (1 k-point for the optics, 137 empty bands) and 2.0 h (231 empty bands, k·p interpolation between the k-points) on 16 vCPUs (Intel Xeon).", "Together these used 34 vCPU-hours."]}}